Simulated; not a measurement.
{"step": "Ta(NH2)Cp(CO)3* → TaCp(CO)3* + NH2*", "abbreviations": {"Cp": "cyclopentadienyl, C5H5"}, "face": "ε-TaN(10-11)", "about": "Part of a network of reactions for the thermal atomic layer deposition of TaN on itself. The slab was cut from the crystal at rev-vdW-DF2's lattice (a = 5.210, c = 2.913 Å), and is 9.2 Å thick, with its lowest 58% of atoms held and N outermost. In rev-vdW-DF2 it had the lowest surface energy of 12 endings with the film's own formula, of 4 low-index faces that aren't polar, each in its smallest cell. In rev-vdW-DF2's tests of this slab with Cl, CO and an adatom, a finer k-mesh than the energies' moved an energy of adsorption by up to 0.02 eV (0.7%), a wider cell (where the site was the same) by 0.006 eV (0.3%), and more held layers by 0.03 eV (1.1%), where the percentages are of those energies' mean size. Vibrations are taken on a rigid slab, so by the reduced mass the stretch of a bond to one of its N, other than H's, can be a quarter or more too low. The film is taken to be this form of the crystal, though it may grow in another, or be amorphous.", "method": "Plane-wave PAW DFT in our DFT code. rev-vdW-DF2 made the structures and vibrations, from starts that learned potentials proposed, and r²SCAN+rVV10, optB88-vdW and RPBE are single points on those structures. optB88-vdW is close kin to rev-vdW-DF2, so their agreement shows little, and RPBE has no dispersion, so it binds large fragments too weakly. A star marks what is adsorbed. Each fragment is alone in its cell on a clean face, where a film that grows is crowded and rough. Energies are electronic, with no zero-point energy unless they say so. The slab is Ta84N84, with its lowest 98 atoms held, in a cell of 1.96 nm² by 27.5 Å, with a dipole correction. Its k-mesh is 2×2 shifted for structures and 2×2 shifted for energies, which are extrapolated from a Gaussian smearing of 0.2 eV. Each energy had a search for lower electronic states. rev-vdW-DF2's also tested for a magnet, and the other methods have spin only where it found one. Wavenumbers are with the slab held still, so by the reduced mass the stretch of a bond to one of its atoms is too low, by up to about half where that atom is much the lighter. Reactants and products are each at their lowest found, and apart, from runs that aren't among those timed here. Atoms count as bonded within 1.22 times the sum of their covalent radii plus 0.1 Å, and hollows of different stacking aren't told apart.", "search": "The learned potential PET-MAD began 18 scans and 40 guesses with the bonds half made, and refined the lowest, which it also tried at 24 other places. Another learned potential climbed from 32 copies of the lowest tops. DFT tried 1 of the lowest paths, and a lower one may exist. Moves between sites and conformers are taken to be faster than the step. One calculator jumped between all these structures, which is the likely cause of any warning on its trajectory's energy.", "known_errors": ["Against 15 barriers of small molecules on Ru, Rh, Ir and NiAl, derived from measurements (three are those of functionals that match molecular beams, one of them RPBE), the mean absolute error was 0.41 eV (46% of the mean size) in rev-vdW-DF2, 0.50 (55%) in r²SCAN+rVV10, 0.35 (39%) in optB88-vdW and 0.16 (18%) in RPBE. On average rev-vdW-DF2 put the 7 from the gas 0.56 eV (77%) too low, the 5 splittings on the surface 0.29 eV (31%) too low and the 3 recombinations 0.28 eV (22%) too high. In rev-vdW-DF2, 29 differences between them of over 0.2 eV (0.87 on average) were 58% off, and 86% had the right sign. So rev-vdW-DF2 missed our pass mark (0.2 eV and 25%, with differences under 50% off and 85% right in sign). RPBE met it. Trends between faces are barely tested. No measured case had a halogen, a precursor or a large ligand, or was on Mo or a silicide.", "In all 26 whole reactions that were checked against tabulated enthalpies (of metal halides, carbonyls and RuO₄), all four methods put the way from the gaseous precursor to the film too far uphill, by a mean 1.6 to 1.9 eV a molecule (47% to 57% of the mean size). Their spread doesn't show this error, and how it's shared among the steps is unknown.", "A random 162 steps were searched again on PET-MAD alone, about three times as hard and from another seed. In rev-vdW-DF2 its top was over 0.1 eV lower (about 14% of a typical barrier) in 24, and that much higher in 11. Only 10 of the lower ones were converged saddles that lead to the products, and those were at most 0.5 eV lower.", "As a test of the program alone, VASP made r²SCAN+rVV10 single points on the same structures for 1099 steps of smaller fragments without spin. Its barriers differed from our DFT code's by a mean 0.004 eV (0.6% of their mean size), and by at most 0.03."], "outcome": "The top is a saddle that was converged on DFT's forces, with a negative curvature along its mode. DFT relaxations from its two sides gave the structures before and after it. Those could stop at 0.05 eV/Å, so either may be a shelf and no true minimum.", "top_above_the_reactants_eV": {"rev-vdW-DF2": 0.0, "r²SCAN+rVV10": 0.0, "optB88-vdW": 0.0, "RPBE": -0.02, "range": "0.02 eV, of values near zero (0.00 eV without RPBE)"}, "reaction_energy_eV": {"rev-vdW-DF2": -1.7, "r²SCAN+rVV10": -1.81, "optB88-vdW": -1.78, "RPBE": -1.77, "range": "0.11 eV, 6% of their mean size (0.11 eV without RPBE)", "signs": "agree"}, "rates": {"about": "By transition-state theory, at kT/h over the highest in free energy of the top and the two sides, with no tunnelling, diffusion or count of equivalent paths. Where two fragments meet, a constant is per site, and is to be multiplied by both coverages. The adsorbate's atoms vibrate harmonically on a rigid slab, with imaginary modes and those under 50 cm⁻¹ raised to that, which understates the entropy of what is loosely bound.", "°C": [200, 300, 400], "forward": {"rev-vdW-DF2_zero_point_change_to_the_top_eV": -0.02, "rev-vdW-DF2_prefactor_over_the_top_at_300_°C_per_s": "3.8e+12", "log10_rate_constant_per_s": {"rev-vdW-DF2": [12.7, 12.7, 12.7], "r²SCAN+rVV10": [12.7, 12.7, 12.7], "optB88-vdW": [12.7, 12.7, 12.7], "RPBE": [12.9, 12.9, 12.9], "range": [0.2, 0.2, 0.2], "range_without_RPBE": [0.0, 0.0, 0.0]}}, "backward": {"rev-vdW-DF2_zero_point_change_to_the_top_eV": 0.06, "rev-vdW-DF2_prefactor_over_the_top_at_300_°C_per_s": "1.0e+12", "log10_rate_constant_per_s": {"rev-vdW-DF2": [-6.7, -3.5, -1.2], "r²SCAN+rVV10": [-7.9, -4.4, -2.0], "optB88-vdW": [-7.6, -4.2, -1.8], "RPBE": [-7.2, -3.9, -1.6], "range": [1.2, 0.9, 0.8], "range_without_RPBE": [1.2, 0.9, 0.8]}}}, "in_rev-vdW-DF2": {"apart": {"Ta(NH2)Cp(CO)3*": "Ta to 1 N and 3 Ta; C to 1 N and 1 Ta; O to 1 Ta (×2); C to 3 Ta (×2); O to 2 Ta; N to 1 Ta", "TaCp(CO)3*": "Ta to 1 N and 3 Ta; C to 3 Ta (×2); O to 2 Ta (×2); C to 2 Ta; O to 1 Ta", "NH2*": "N to 2 Ta"}, "along_the_path": {"before": {"eV_against_the_top_on_the_structures_mesh": -0.01, "parting_Ta1–N18_Å": 2.41, "bonded": "Ta to 1 N and 3 Ta; C to 1 N and 1 Ta; O to 1 Ta (×2); C to 3 Ta (×2); O to 2 Ta; N to 1 Ta"}, "top": {"eV_against_the_top_on_the_structures_mesh": 0.0, "parting_Ta1–N18_Å": 2.62, "bonded": "Ta to 1 N and 3 Ta; C to 1 N and 1 Ta; O to 1 Ta (×2); C to 3 Ta (×2); O to 2 Ta; N to 1 Ta"}, "after": {"eV_against_the_top_on_the_structures_mesh": -1.04, "parting_Ta1–N18_Å": 3.83, "bonded": "Ta to 1 N and 3 Ta; C to 1 N and 1 Ta; O to 1 Ta (×2); C to 2 Ta; C to 3 Ta; O to 2 Ta; N to 2 Ta"}}, "at_the_top": {"bonds_to_the_slab_Å": {"Ta1–N(s)": [2.22], "Ta1–Ta(s)": [2.94, 2.96, 3.37], "C12–N(s)": [1.38], "C12–Ta(s)": [2.41], "O13–Ta(s)": [2.14], "C14–Ta(s)": [2.24, 2.28, 2.79], "O15–Ta(s)": [2.03], "C16–Ta(s)": [2.19, 2.34, 2.42], "O17–Ta(s)": [2.19, 2.23], "N18–Ta(s)": [2.04]}, "own_bonds_Å": {"Ta1–C2": 2.42, "Ta1–C4": 2.39, "C2–C4": 1.42, "Ta1–C6": 2.39, "C4–C6": 1.43, "Ta1–C8": 2.42, "C6–C8": 1.42, "Ta1–C10": 2.43, "C2–C10": 1.43, "C8–C10": 1.42, "Ta1–C12": 2.28, "C12–O13": 1.33, "Ta1–C14": 2.14, "C14–O15": 1.36, "Ta1–C16": 2.35, "C16–O17": 1.44, "Ta1–N18": 2.62}, "bader_charge_e": -2.35, "bader_charges_e": {"Ta1": 1.92, "C2": -0.14, "C4": -0.13, "C6": -0.13, "C8": -0.13, "C10": -0.14, "C12": 0.73, "O13": -1.12, "C14": -0.36, "O15": -1.1, "C16": -0.55, "O17": -1.11, "N18": -1.26}, "work_function_eV": {"clean": 4.27, "with_it": 3.92}, "d_band_centre_of_the_bonded_atoms_when_clean_eV": 0.92, "largest_move_of_a_slab_atom_Å": 0.18, "wavenumbers_cm-1": "90i 60 76 91 131 145 169 218 224 277 305 308 320 322 334 340 360 384 453 486 491 521 531 566 583 600 602 631 640 666 780 821 825 828 832 837 844 906 918 952 1000 1004 1047 1053 1064 1119 1146 1245 1355 1361 1420 1422 1483 3139 3143 3153 3157 3164 3273 3445", "structure_Å": "Ta1 0.00 0.00 1.40; C2 0.33 -0.46 3.75; H3 1.06 -1.21 4.05; C4 -1.04 -0.70 3.44; H5 -1.54 -1.66 3.44; C6 -1.63 0.54 3.06; H7 -2.66 0.67 2.72; C8 -0.64 1.55 3.15; H9 -0.76 2.60 2.92; C10 0.57 0.93 3.57; H11 1.52 1.45 3.74; C12 1.05 -2.00 1.08; O13 2.31 -2.35 1.30; C14 -1.72 -1.06 0.71; O15 -2.89 -1.42 1.32; C16 0.13 2.11 0.36; O17 -0.03 3.51 0.63; N18 2.60 0.31 1.39; H19 2.91 1.01 2.07; H20 2.89 -0.63 1.67; Ta(s) -0.94 -1.91 -1.21; Ta(s) -1.46 1.23 -0.86; N(s) 0.19 -0.11 -0.81; Ta(s) 2.05 1.04 -0.44; Ta(s) 2.43 -2.55 -0.82; N(s) 0.48 -2.81 0.13; Ta(s) -3.66 -0.88 -0.48; Ta(s) 1.16 3.64 -1.20; Ta(s) -1.59 4.61 -0.52"}}, "notes": ["Whatever has over nine atoms other than H is in a wider cell than the rest. Each energy is taken against its own cell's clean slab."], "run_times": ["a search for a fragment's poses with the learned potential PET-MAD (188 atoms): 1,954 s on 16 vCPUs (AMD EPYC).", "a search for a step's saddles with the learned potential PET-MAD (188 atoms): 2,043 s on 16 vCPUs (Intel Xeon).", "rev-vdW-DF2 search for a saddle and its ends in our DFT code, with the learned potential PET-MAD choosing the steps (188 atoms): 3,381 s on 16 vCPUs (AMD EPYC).", "rev-vdW-DF2 relaxation of a slab in our DFT code (168 atoms): 202 s on 16 vCPUs (Intel Xeon).", "a run of our DFT code that needed more memory, 2 runs (168 to 188 atoms): 312 to 435 s each on 16 vCPUs (AMD EPYC).", "rev-vdW-DF2 single point on a slab in our DFT code, with a search for lower electronic states, 2 runs (168 to 188 atoms): 727 to 890 s each on 32 vCPUs (AMD EPYC).", "r²SCAN+rVV10 single point on a slab in our DFT code, with a search for lower electronic states, 2 runs (168 to 188 atoms): 597 to 1,000 s each on 16 vCPUs (AMD EPYC, Intel Xeon).", "optB88-vdW single point on a slab in our DFT code, with a search for lower electronic states, 2 runs (168 to 188 atoms): 244 to 496 s each on 16 vCPUs (Intel Xeon).", "RPBE single point on a slab in our DFT code, with a search for lower electronic states, 2 runs (168 to 188 atoms): 431 to 526 s each on 16 vCPUs (Intel Xeon).", "rev-vdW-DF2 single point on a slab in our DFT code, with a search for lower electronic states (168 atoms): 192 s on 16 vCPUs (AMD EPYC).", "searches for saddles and their ends with a learned potential, and not DFT (188 atoms): 43 s on one shared H100.", "rev-vdW-DF2 force constants of an adsorbate by finite differences in our DFT code, 4 runs (188 atoms): 5,040 to 10,509 s each on 16 vCPUs (AMD EPYC, Intel Xeon)."]}